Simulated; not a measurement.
{"formula": "YIr2", "space_group": "Fd-3m", "property": "relaxed structure and ground state", "method": {"name": "optB86b-vdW", "program": "VASP 6.6.1", "in_general": "The crystal is relaxed with density functional theory in VASP, a plane-wave PAW code, using optB86b-vdW, a nonlocal van der Waals functional, with spin. DFT starts from a learned potential's guess (PET-MAD or PET-OMat) where that lies near the starting structure, and from the starting structure too where the guess goes far. A few collinear magnetic orders are tried wherever a moment survives, and the relaxation keeps the starting symmetry unless such an order lowers it. All this is at 0 K, for perfectly ordered crystals, without zero-point energy, spin–orbit coupling or a Hubbard U. VASP gives the energies, forces and stresses, and our own optimiser moves the atoms and the cell, with the stress corrected for the finite cutoff."}, "values": {"volume_Å3_per_atom": 17.84, "density_g_per_cm3": 14.69, "formation_energy_eV_per_atom": -0.823, "band_gap_eV": 0.0, "magnetic_order": "none"}, "structure": {"origin_choice": 2, "cell": {"a": 7.537}, "sites": [["Y", "8a", 0.125, 0.125, 0.125], ["Ir", "16d", 0.5, 0.5, 0.5]], "relaxed_in": "optB86b-vdW", "starting_structure": "a measured one from the Crystallography Open Database", "before_relaxation": {"space_group": "Fd-3m", "origin_choice": 2, "cell": {"a": 7.5}, "sites": [["Y", "8a", 0.125, 0.125, 0.125], ["Ir", "16d", 0.5, 0.5, 0.5]]}}, "measured": ["Measured at an unlisted temperature: a = 7.500 Å (Compton and Matthias, Acta Crystallographica 12, 651, 1959; COD 2310885). The relaxed volume is 1.5% larger."], "notes_on_the_results": {"notes": ["Relaxed YIr₂: space group Fd-3m, 6 atoms in the primitive cell, 17.84 Å³ per atom, 14.69 g/cm³", "Neighbours: Y has 12 Ir at 3.12 Å and 4 Y at 3.26 Å. Ir has 6 Ir at 2.66 Å and 6 Y at 3.12 Å [icosahedron].", "Formation energy: −0.823 eV per atom, from hcp Y (space group P6_3/mmc) and fcc Ir (space group Fm-3m).", "Magnetism: no moments. No lower state came from starting with parallel or opposed spins.", "Band gap (optB86b-vdW): none, so it is a metal. The density of states at the Fermi level, averaged over about 0.1 eV, is 0.53 per eV per atom."]}, "run_times": {"this_calculation": ["VASP, optB86b-vdW single point, 9 runs (6 atoms): from 19 s (6×6×6 k-mesh, light settings) to 2.5 min (6×6×6 k-mesh, spin-polarised, light settings) on 16 vCPUs, summing to 10 min.", "The learned potential PET-OMat, finite-difference Hessian to precondition DFT's relaxation (6 atoms): 13 s on 4 vCPUs (AMD EPYC).", "VASP, optB86b-vdW relaxation (6 atoms, 6×6×6 k-mesh, 3 steps): 75 s on 16 vCPUs (AMD EPYC).", "VASP, optB86b-vdW single point with band energies (6 atoms, 432 k-points, bands at 45 k-points): 72 s on 16 vCPUs (AMD EPYC).", "Together these used 3.4 vCPU-hours."]}}